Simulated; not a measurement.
{"formula": "InP2S6", "space_group": "R3", "property": "electric field gradients and quadrupole couplings", "method": {"name": "r²SCAN+rVV10", "program": "dft", "known_error": "In our tests on 74 crystals, none a known magnet or with a U, 83 quadrupole couplings lay typically 10% from the measured ones, but small ones can be far off, and in four salts with nearly degenerate d orbitals Fe's Mössbauer splittings were mostly 1.6 to 3 times too large."}, "notes": ["The gradients are for atoms at rest. Vzz is the tensor's principal value of largest size. A coupling is the size of eQVzz/h, for the isotope's tabulated quadrupole moment Q (Stone, IAEA, INDC(NDS)-0833, 2021). A site's number counts its element's sites in the structure's order.", "Spin–orbit coupling is left out, which can move the gradients at and beside In. In our tests it moved some heavy elements' by next to nothing, and Bi's in Bi₂Se₃ by over half.", "The gradients are those of the magnetic state, whose order, uneven filling of the orbitals or slight distortion can give a site a gradient or an asymmetry that the structure's symmetry forbids. Where it makes a site's atoms differ, the largest is given. An NQR line leaves out the hyperfine field of that order, which would split it."], "caution": "The crystal's structure or ground state is in some doubt; see the notes after the results.", "values": {"sites": {"In": {"Vzz_1e21_V_per_m2": -1.76, "asymmetry": 0.0, "Vzz_axis": "along c", "isotope": "115In", "quadrupole_coupling_size_MHz": 32.8, "highest_NQR_line_MHz": 5.47}, "P1": {"Vzz_1e21_V_per_m2": 0.22, "asymmetry": 0.0}, "P2": {"Vzz_1e21_V_per_m2": 0.3, "asymmetry": 0.0}, "S1": {"Vzz_1e21_V_per_m2": 15.0, "asymmetry": 0.52, "isotope": "33S", "quadrupole_coupling_size_MHz": 25.2, "highest_NQR_line_MHz": 13.2}, "S2": {"Vzz_1e21_V_per_m2": 14.9, "asymmetry": 0.51, "isotope": "33S", "quadrupole_coupling_size_MHz": 25.1, "highest_NQR_line_MHz": 13.1}}}, "structure": {"cell": {"a": 6.021, "c": 19.499}, "sites": [["In", "3a", 0, 0, 0], ["P", "3a", 0, 0, 0.2743], ["P", "3a", 0, 0, 0.391], ["S", "9b", 0.0094, 0.3453, 0.0851], ["S", "9b", 0.0111, 0.6677, 0.9136]], "relaxed_in": "r²SCAN+rVV10", "starting_structure": "a calculated one from the Alexandria database"}, "ground_state": {"method": "r²SCAN+rVV10", "program": "dft", "energy_above_hull_meV_per_atom": 91, "magnetic_order": "ferromagnetic", "kind_of_order_is_decided_in_this_method": false}, "notes_on_the_results": {"notes": ["By Löwdin's projections, In's p orbital along the axis of Vzz holds 0.54 electrons, and the two across it 0.52 each on average. These counts move charge from anions to cations, so they compare only between sites with like neighbours, and to about 0.03 electron. In our tests an imbalance of under 0.2 electron followed the gradient poorly.", "At P1, P2, S1 and S2, a coarser mesh of k-points may change the gradient by up to a quarter, or by 0.04 × 10²¹ V/m² where it is small.", "The remaining notes are on the crystal's structure and ground state.", "The magnetic order is undecided, since the lowest states are too close to rank with confidence. DFT often gives a metal weak moments that the real one lacks, so this one's may not be real."]}, "run_times": {"this_property": ["r²SCAN+rVV10 single point with electric field gradients, 2 runs (9 atoms, spin-polarised): 63 s (11×11×11 k-mesh) and 1.8 min (1,960 k-points) on 16 vCPUs (AMD EPYC).", "r²SCAN+rVV10 single point (9 atoms, 448 k-points, spin-polarised): 45 s on 16 vCPUs (AMD EPYC).", "Together these used 57 vCPU-minutes."]}}